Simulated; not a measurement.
{"formula": "Gd2W2O9", "space_group": "P-1", "property": "dielectric response", "method": {"name": "r²SCAN finite displacements for the vibrations and the Born charges, by forces and Berry phases, and HSE06 perturbation theory for the electronic permittivity, at 0 K, in its magnetic order", "program": "dft", "known_error": "In our tests of this method on magnetic insulators in which HSE06 gave a value, most of them with a U, the electronic permittivity was typically 5% from the measured one (12 crystals, whose mean errors reached 10%), and the static one typically 7% (15, many measured at room temperature, whose mean errors reached 21%)."}, "notes": ["Perturbation theory here doesn't take r²SCAN with spin, so the electronic permittivity is HSE06's, on the same structure.", "The indices and the reflectance, at normal incidence, hold well below the gap and above the vibrations, and the polarisability is by Clausius and Mossotti's relation. A single permittivity is a mean over directions, and the single index and the reflectance follow from the mean electronic permittivity. The principal indices are listed lowest first, and the birefringence is their spread.", "Tensors have x along a and y in the plane of a and b, and a Born tensor is that of the atom at its site's listed position, with a row for each direction of the field. An element's sites are numbered in the structure's order.", "The listed frequencies are harmonic, at Γ and transverse, with each degenerate set given once. Stability away from Γ wasn't calculated.", "The values leave out spin–orbit coupling.", "The remaining notes are on the crystal's structure and ground state.", "In a wide-gap oxide of Ti, V, Nb, Ta, Mo or W, the gap in r²SCAN is typically 0 to 15% below the measured edge of absorption, by our tests.", "r²SCAN can choose the wrong magnetic order, or give one to a crystal that really has none."], "caution": "The crystal's structure or ground state is in some doubt; see the notes after the results.", "structure": {"cell": {"a": 6.753, "b": 7.064, "c": 7.338, "alpha": 71, "beta": 84.47, "gamma": 82.85}, "sites": [["Gd", "2i", 0.1161, 0.283, 0.3842], ["Gd", "2i", 0.3503, 0.7382, 0.8437], ["W", "2i", 0.2262, 0.2657, 0.945], ["W", "2i", 0.3421, 0.7939, 0.3635], ["O", "2i", 0.0017, 0.7591, 0.9049], ["O", "2i", 0.1399, 0.6444, 0.3722], ["O", "2i", 0.1706, 0.4888, 0.7476], ["O", "2i", 0.184, 0.9085, 0.5404], ["O", "2i", 0.2339, 0.0611, 0.8499], ["O", "2i", 0.3157, 0.4285, 0.0892], ["O", "2i", 0.3519, 0.0662, 0.2165], ["O", "2i", 0.4633, 0.3007, 0.4689], ["O", "2i", 0.4694, 0.738, 0.1432]], "relaxed_in": "r²SCAN", "starting_structure": "a calculated one from the Materials Project"}, "values": {"static_permittivity": 21.2, "electronic_permittivity": 4.32, "ionic_permittivity": 16.9, "refractive_index": 2.08, "principal_refractive_indices": [1.981, 2.088, 2.161], "birefringence": 0.18, "reflectance_below_the_gap": 0.123, "electronic_polarisability_Å3_per_formula_unit": 20.5, "static_permittivity_tensor": [[18.4, -1.8, -8.3], [-1.8, 20.3, 1.3], [-8.3, 1.3, 24.7]], "electronic_permittivity_tensor": [[4.13, -0.08, -0.31], [-0.08, 4.42, 0.09], [-0.31, 0.09, 4.4]], "born_charges_e": [{"site": "Gd1", "mean": 4.45, "tensor": [[4.74, -0.13, -0.58], [-0.61, 4.29, 0.09], [0.14, -0.02, 4.32]]}, {"site": "Gd2", "mean": 4.41, "tensor": [[4.35, 0.15, 0.21], [0.58, 4.76, -0.08], [-0.03, -0.05, 4.11]]}, {"site": "W1", "mean": 6.08, "tensor": [[5.5, -0.12, -0.68], [-0.89, 6.62, -0.08], [-1.33, 0.28, 6.12]]}, {"site": "W2", "mean": 5.97, "tensor": [[5.1, -0.67, -1.59], [-0.01, 5.87, 0.85], [-1.48, 0.55, 6.93]]}, {"site": "O1", "mean": -2.29, "tensor": [[-3.27, 0.31, 1.33], [0.38, -1.19, -0.52], [1.01, -0.36, -2.41]]}, {"site": "O2", "mean": -2.21, "tensor": [[-2.91, -1.01, 0.54], [-1.16, -2.35, -0.08], [0.61, -0.21, -1.37]]}, {"site": "O3", "mean": -2.2, "tensor": [[-1.57, 0.48, -0.48], [0.35, -2.68, 1.44], [-0.32, 1.28, -2.33]]}, {"site": "O4", "mean": -2.55, "tensor": [[-2.14, 0.55, 0.76], [0.45, -2.55, -0.44], [0.8, -0.45, -2.94]]}, {"site": "O5", "mean": -2.08, "tensor": [[-1.07, -0.15, 0.01], [0.15, -3.93, -0.92], [0.09, -0.82, -1.25]]}, {"site": "O6", "mean": -2.51, "tensor": [[-2.16, -0.37, -0.12], [-0.49, -2.94, -0.1], [-0.04, -0.24, -2.43]]}, {"site": "O7", "mean": -2.36, "tensor": [[-1.34, -0.01, 0.26], [0.22, -3.07, 1.33], [0.26, 1.32, -2.68]]}, {"site": "O8", "mean": -1.98, "tensor": [[-2.5, 0.29, -1.0], [0.26, -1.0, -0.13], [-1.11, -0.11, -2.45]]}, {"site": "O9", "mean": -2.73, "tensor": [[-2.73, 0.68, 1.33], [0.77, -1.84, -1.37], [1.41, -1.17, -3.62]]}], "infrared_active_frequencies_cm-1": [82, 102, 110, 130, 135, 144, 158, 159, 168, 198, 201, 219, 242, 255, 267, 284, 286, 310, 341, 361, 374, 387, 405, 414, 425, 489, 493, 566, 586, 673, 723, 764, 814, 854, 880, 919], "permittivity_that_each_adds": [0.79, 0.51, 0.42, 2.19, 2.27, 1.71, 0.54, 0.31, 1.03, 0.64, 0.18, 0.21, 0.29, 0.53, 0.06, 0.94, 0.51, 0.36, 0.7, 0.23, 0.11, 0.22, 0.16, 0.14, 0.27, 0.07, 0.06, 0.36, 0.23, 0.16, 0.17, 0.2, 0.15, 0.1, 0.01, 0.03], "other_optical_frequencies_cm-1": [70, 77, 85, 97, 99, 109, 118, 125, 135, 155, 158, 179, 188, 196, 215, 222, 233, 283, 295, 319, 339, 356, 364, 376, 391, 421, 437, 447, 481, 500, 586, 626, 653, 728, 765, 782, 824, 882, 929], "highest_polar_longitudinal_frequency_cm-1": 938}, "ground_state": {"method": "r²SCAN", "program": "dft", "energy_above_hull_meV_per_atom": 22, "magnetic_order": "antiferromagnetic", "kind_of_order_is_decided_in_this_method": false}, "notes_on_the_results": {"notes": ["Of the 16.9 that the ions add to the mean permittivity, 2.27 comes from the vibration at 135 cm⁻¹ (kinetic energy 63% Gd, 25% W and 12% O), 2.19 from that at 130 cm⁻¹ (48% Gd, 35% W and 18% O) and 1.71 from that at 144 cm⁻¹ (37% W, 35% Gd and 28% O). The lowest vibration that adds 0.1 or more is at 82 cm⁻¹ (83% Gd and 13% W), and adds 0.79. The polar vibrations' mean frequency, weighted by what each adds and taken over inverse squares, is 157 cm⁻¹.", "The lowest optical vibration's kinetic energy is 68% Gd and 24% W, and the highest one's 99% O.", "The structure's symmetry forbids piezoelectricity.", "For comparison, the crystal was relaxed again and calculated wholly in PBEsol, with a U of 6.2 eV on W. Its volume there is 1.2% smaller. Its gap on the k-mesh is then 2.88 eV. That gives a mean electronic permittivity of 5.03 and a static one of 21.5, with the lowest vibration at 70 cm⁻¹. That relaxation, and any run in PBEsol with phonons or Berry phases, count in this record's times, but not in its values.", "The remaining notes are on the crystal's structure and ground state.", "Another structure of this formula, one from the Materials Project in space group P2_1/c, lies 22 meV per atom below the crystal.", "The magnetic order is undecided, since the lowest states are too close to rank with confidence."]}, "run_times": {"this_property": ["r²SCAN finite-difference Γ-point phonons with their ground state (26 atoms, 36 k-points, spin-polarised): 79 min on 16 vCPUs (Intel Xeon).", "r²SCAN single point with Berry-phase polarisation, 79 runs (26 atoms, 48 k-points, spin-polarised): 18 s to 2.0 min each on 16 vCPUs, summing to 60 min.", "HSE06 single point (26 atoms, 8 k-points, spin-polarised): 63 s on 16 vCPUs (Intel Xeon).", "HSE06 DFPT permittivity and Born charges with their ground state (26 atoms, 8 k-points, further k-points of its own for the field's response, spin-polarised): 29 min on 16 vCPUs (Intel Xeon).", "PBEsol+U single point, 2 runs (26 atoms, spin-polarised): 18 s (36 k-points) and 57 s (120 k-points) on 16 vCPUs (AMD EPYC).", "PBEsol+U relaxation (26 atoms, 36 k-points, spin-polarised, 7 steps): 37 s on 16 vCPUs (AMD EPYC).", "PBEsol+U single point with band energies, 2 runs (26 atoms, 120 k-points, spin-polarised): 56 s (bands at 38 k-points) and 1.7 min (bands at 140 k-points) on 16 vCPUs (AMD EPYC).", "PBEsol+U DFPT Γ-point phonons, permittivity and Born charges with their ground state (26 atoms, 48 k-points, further k-points of its own for the field's response, spin-polarised): 4.3 min on 16 vCPUs (AMD EPYC).", "Together these used 47 vCPU-hours."]}}